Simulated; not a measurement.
{"property": "migration barrier of a dopant or an impurity", "host": "BN", "host_structure": "hexagonal", "guest": "Ta", "defect": "interstitial Ta", "charge": 2, "unpaired_electrons": 3, "choice_of_charge": "A rough first look in r²SCAN tried the charges +5, +4, +3 and +2, and set aside +5 and +4, for which it had no lowest form that held its carriers. This one was taken as the lowest of the rest over part of the gap. It needn't be the stable one at a given Fermi level.", "definition": "The highest point of the lowest path that was found on which the guest can travel without end in at least one direction, counted from the defect's lowest form (a form is a relaxed local minimum), at a fixed charge and spin. As for diffusion in equilibrium, the path needn't pass through that form, though a guest that starts there has to get out of it first. The guest may take a host atom's site while that atom stays beside it (within 3.3 Å for the lowest form, unless the path has a lower one, and about 4.7 Å on the way, or 0.3 Å more in the larger cell). It leaves out the energy to form the defect, and any trapping at others.", "method": "Plane-wave PAW DFT in our DFT code, on the host's measured lattice (Wyckoff, Crystal Structures, volume 1, 1963), with the supercell fixed and all atoms free, but for one far atom in each layer, whose two coordinates along the layer were fixed to keep the layers in register. Forms were relaxed from many starts and joined by climbing-image elastic bands, in r²SCAN at 420 eV, in 128 sites with one mean-value k-point. The search then went on from its low forms and hops in 432 sites with the Γ point. In all it took 174 relaxations and 171 bands in r²SCAN. r²SCAN's barrier is from single points on the deciding structures, at 520 eV with one mean-value k-point. HSE06's adds to each of those the change from r²SCAN to HSE06 in the 128-site cell, where both relaxed the forms and the bands. HSE06 had no search of its own. The number of unpaired electrons was held, and a path on which it changes could be lower. A charged cell has a uniform background, and no correction, which would nearly cancel in a barrier. There is no zero-point, thermal, spin–orbit or added dispersion term.", "known_errors": "Against measured barriers of interstitials, r²SCAN missed 13 in covalent semiconductors, mostly silicon, by 0.11 eV on average (at worst 0.75 too low); 5 of H, Li and He in TiO₂, SnO₂ and In₂O₃ by 0.42 eV on average (at worst 1.15 too low); and 10 loosely measured ones, most in nitrides, by 0.43 eV on average (at worst 1.15 too low). HSE06 did about as well. None was of a halogen or in HfO₂, ZrO₂ or Al₂O₃, and a measured barrier can include trapping or be along a harder direction. The search can miss a lower form or path. A second one, with other random starts and twice the effort, moved 3 of 97 barriers by over 0.1 eV. VASP, on the same structures, came within 0.02 eV of 18 r²SCAN barriers of closed-shell defects in hosts with a gap, on average, and 0.11 at worst.", "migration_barrier_eV": {"r2SCAN": 1.61, "HSE06": 1.75}, "r2SCAN_barrier_is_for_travel": "within the (0 0 1) plane", "directions": {"about": "These are r²SCAN's as relaxed, and those by extent count from form A. Directions and planes are in the conventional cell, and stand for their equivalents, which together may span more dimensions than one path does. All but the lowest had a lighter search, and so are upper bounds.", "r2SCAN_barriers_by_extent_of_travel_eV": {"within the (0 0 1) plane": 1.61}}, "path": {"about": "Structures and energies here are r²SCAN's as relaxed, before the final single points, and energies count from form A. A letter stands for all of a form's copies by symmetry, and a hop may be taken either way. Up to five of the lowest forms are listed, with those on the path. Other atoms than those named may lie well off their sites.", "forms": {"A": {"r2SCAN_energy_eV": 0.0, "is": "Ta between the sites. Nearest to the guest are 6 N at 2.34 Å and at least 6 B at 2.47 Å."}, "B": {"r2SCAN_energy_eV": 1.54, "is": "Ta between the sites. Nearest to the guest are 4 N at 2.17 to 2.30 Å, 1 B at 2.25 Å and 3 B at 2.63 Å."}, "C": {"r2SCAN_energy_eV": 1.56, "is": "Ta between the sites. Nearest to the guest are 2 N at 2.25 Å, 2 B at 2.29 to 2.30 Å, 4 N at 2.56 to 2.57 Å and at least 4 B at 2.81 Å."}, "D": {"r2SCAN_energy_eV": 5.93, "is": "Ta between the sites, with a displaced B atom 2.4 Å from it. Nearest to the guest are 3 N at 1.92 to 2.10 Å, 1 B at 2.37 Å and 1 N at 2.38 Å."}, "E": {"r2SCAN_energy_eV": 6.16, "is": "Ta between the sites, with a displaced B atom 2.1 Å from it. Nearest to the guest are 2 N at 1.91 Å, 2 N at 2.12 to 2.26 Å and 1 B at 2.14 Å."}}, "hops": [{"hop": 1, "between": ["B", "C"], "largest_moves": "Ta by 0.8 Å", "r2SCAN_energies_along_it_eV": [1.54, 1.58, 1.61, 1.58, 1.56], "is_the_highest": true}], "a_sequence_of_hops_that_repeats": [1, 1], "at_the_highest_saddle": "Nearest to the guest are 4 N at 2.21 to 2.38 Å, 1 B at 2.24 Å, 1 B at 2.46 Å and 2 B at 2.71 Å.", "r2SCAN_top_of_the_lowest_path_found_that_passes_through_A_as_relaxed_eV": 1.74}, "other_spins_with_energies_over_this_lowest_form": [{"unpaired_electrons": 1, "lowest_form_eV": {"r2SCAN_in_the_smaller_cell": 0.37}, "top_of_its_path_eV": {"r2SCAN_in_the_smaller_cell": 1.77}}], "r2SCAN_as_relaxed_by_sites_in_the_supercell_eV": {"128": 1.6, "432": 1.61, "128, for the larger cell's form and saddle": 1.63}, "structures": {"about": "The cells are the host's measured ones. The atoms are those within 4.5 Å of the guest, in Å from it, as r²SCAN relaxed them. The saddle needn't lie beside the lowest form.", "space_group": "P6_3/mmc (194)", "conventional_cell_ang": [[2.504, 0.0, 0.0], [-1.252, 2.169, 0.0], [0.0, 0.0, 6.661]], "supercell_ang": [[15.024, 0.0, 0.0], [-7.512, 13.011, 0.0], [0.0, 0.0, 19.983]], "lowest_form": ["Ta 0.00 0.00 0.00", "N 0.00 -1.43 -1.85", "N -1.24 0.72 -1.85", "N -1.24 -0.72 1.85", "N 1.24 0.72 -1.85", "N 1.24 -0.72 1.85", "N 0.00 1.43 1.85", "B -1.29 -0.75 -1.96", "B 1.29 0.75 1.96", "B 0.00 1.49 -1.96", "B -1.29 0.75 1.96", "B 1.29 -0.75 -1.96", "B 0.00 -1.49 1.96", "B 0.00 -2.92 -1.77", "B -2.53 1.46 -1.77", "B 0.00 2.92 1.77", "B 2.53 1.46 -1.77", "B -2.53 -1.46 1.77", "B 2.53 -1.46 1.77", "N 2.52 -1.46 -1.87", "N -2.52 -1.46 -1.87", "N 2.52 1.46 1.87", "N 0.00 2.91 -1.87", "N 0.00 -2.91 1.87", "N -2.52 1.46 1.87", "N 1.25 -3.61 -1.74", "N -3.75 0.72 -1.74", "N -2.50 2.89 -1.74", "N -1.25 -3.61 -1.74", "N -3.75 -0.72 1.74", "N 3.76 0.72 -1.74", "N 1.25 3.61 1.74", "N 3.76 -0.72 1.74", "N -2.50 -2.89 1.74", "N 2.50 2.89 -1.74", "N -1.25 3.61 1.74", "N 2.50 -2.89 1.74", "B -3.77 -0.72 -1.78", "B -2.51 -2.91 -1.78", "B 2.51 -2.91 -1.78", "B -1.26 3.63 -1.78", "B 3.77 -0.72 -1.78", "B 2.51 2.91 1.78", "B 3.77 0.72 1.78", "B -3.77 0.72 1.78", "B 1.26 3.63 -1.78", "B -1.26 -3.63 1.78", "B -2.51 2.91 1.78", "B 1.26 -3.63 1.78"], "highest_saddle": ["Ta 0.00 0.00 0.00", "N 0.00 0.40 -2.17", "B 0.00 0.37 2.21", "N 0.00 -1.09 1.99", "N 1.23 1.05 1.75", "N -1.23 1.05 1.75", "B 0.00 -1.08 -2.21", "B -1.28 1.15 -2.10", "B 1.29 1.15 -2.10", "B -1.28 -1.84 1.86", "B 1.28 -1.84 1.86", "N -1.25 -1.75 -1.96", "N 1.25 -1.75 -1.96", "B -2.53 0.33 1.73", "B 2.53 0.33 1.73", "N -2.51 0.41 -2.02", "N 2.52 0.41 -2.02", "N -2.51 -1.10 1.77", "N 2.51 -1.10 1.77", "B 1.25 2.54 1.64", "B -1.25 2.54 1.64", "B -2.53 -1.04 -1.98", "B 2.53 -1.04 -1.98", "N -1.26 2.58 -2.01", "N 1.26 2.58 -2.01", "N 0.00 3.24 1.61", "B 0.00 3.31 -1.99", "N -1.25 -3.26 1.72", "N 1.25 -3.26 1.72", "B -1.25 -3.23 -1.85", "B 1.25 -3.23 -1.86", "N -3.75 1.07 1.61", "N 3.75 1.07 1.61", "N 0.00 -3.93 -1.82", "B 0.00 -4.00 1.70", "N -2.49 3.23 1.56", "N 2.49 3.23 1.56", "B -3.77 1.13 -1.92", "B 3.77 1.13 -1.92"]}, "warnings_in_any_run_including_those_set_aside": {"cutoff_below_recommended": "The cutoff of 420 eV is below the recommended 500 eV.", "changed_orbitals": "An atom's p, d or f electrons moved to other orbitals or atoms between two SCF runs.", "changed_spin": "The magnetic moment of an atom or the cell changed by 0.1 Bohr magnetons between two SCF runs.", "neb_electronic_states": "The barrier may be based on energies from two different electronic states.", "neb_end_point": "The last end point has a residual force of 1.12 eV/Å, so the barrier from this end point is underestimated.", "barrier_in_doubt": "The path is highest at an end point, so it has no barrier, to the accuracy of force_tolerance.", "lost_moment": "An atom or the cell lost its initial magnetic moment."}, "run_times": ["a first look at one charge, with several r²SCAN relaxations side by side, in our DFT code (129 atoms): 503 s on 16 vCPUs (AMD EPYC).", "a stretch of the search, which is many r²SCAN relaxations and elastic bands, in our DFT code, 11 runs (129 atoms): 2,657 to 9,120 s each on 16 vCPUs (AMD EPYC).", "r²SCAN single point, in our DFT code, 6 runs (129 atoms): 20 to 22 s each on 16 vCPUs (AMD EPYC).", "a stretch of the search, which is many r²SCAN relaxations and elastic bands, in our DFT code (433 atoms): 3,915 s on 32 vCPUs (AMD EPYC).", "r²SCAN single point, at the higher cutoff and on the finer mesh, in our DFT code, 3 runs (433 atoms): 186 to 243 s each on 16 vCPUs (AMD EPYC).", "relaxations in r²SCAN and then in HSE06, in our DFT code (129 atoms): 182 s on 16 vCPUs (AMD EPYC).", "elastic bands in r²SCAN and then in HSE06, with their ends' relaxations, in our DFT code, 2 runs (129 atoms): 675 to 958 s each on 16 vCPUs (AMD EPYC).", "HSE06 single point, in our DFT code (129 atoms): 95 s on 16 vCPUs (AMD EPYC)."]}